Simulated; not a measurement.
{"formula": "BiZnIn2O6", "space_group": "R3", "property": "band gap and magnetic moments under pressure", "method": {"name": "r²SCAN, from cells of slightly less and more volume with the shape and atoms relaxed, at 0 K", "program": "dft", "known_error": "In our tests of r²SCAN on nine mostly stiff crystals without moments, the gap's dE/d ln V was on average 1.0 eV from the measured one and its dE/dP 7 meV per GPa, though a soft crystal's error per GPa can be many times that, and those tests say nothing of a magnet's slopes."}, "notes": ["The slopes leave out spin–orbit coupling, which can change them.", "The remaining notes are on the crystal's structure and ground state.", "The gap of an oxide of Zn, Cd, In or tetravalent Sn in r²SCAN is often half the real one.", "r²SCAN can choose the wrong magnetic order, or give one to a crystal that really has none."], "caution": "Some of these results are doubtful; see the notes after them.", "values": {"gap_slope_with_pressure_meV_per_GPa": -2.0, "gap_slope_with_log_volume_eV": 0.3, "least_direct_gap_slope_with_log_volume_eV": -0.34, "log_moment_slope_with_log_volume": 0.25, "hydrostatic_bulk_modulus_GPa": 151}, "structure": {"cell": {"a": 5.526, "c": 14.569}, "sites": [["Bi", "3a", 0, 0, 0], ["Zn", "3a", 0, 0, 0.4994], ["In", "3a", 0, 0, 0.2144], ["In", "3a", 0, 0, 0.7182], ["O", "9b", 0.0053, 0.7015, 0.111], ["O", "9b", 0.0515, 0.3722, 0.2759]], "relaxed_in": "r²SCAN", "starting_structure": "a calculated one from the Alexandria database"}, "ground_state": {"method": "r²SCAN", "program": "dft", "energy_above_hull_meV_per_atom": 97, "band_gap_eV": 0.11, "band_gap_with_spin_orbit_eV": 0.1, "magnetic_order": "antiferromagnetic"}, "notes_on_the_results": {"notes": ["With 1% less and more volume (steps of 0.01 in ln V), and the shape and atoms relaxed, in the same magnetic order, the pressure changes by +1.54 and −1.48 GPa, which is a bulk modulus of 151 GPa. Each 1% of volume changes a by 0.24% and c by 0.52%.", "The r²SCAN gap changes by −3 meV when squeezed and by +3 meV when stretched, so dE/d ln V is 0.30 eV and dE/dP is −2.0 meV per GPa.", "The least direct gap changes by +3 meV when squeezed and by −3 meV when stretched, so its dE/d ln V is −0.34 eV and its dE/dP is 2.3 meV per GPa.", "The integral of the spin density's size, which is 0.09 μB per atom, changes by −0.25% when squeezed and by +0.25% when stretched, so d ln m/d ln V is 0.25.", "A slope of under 1 eV in the volume is within the method's error, so even its sign is unsure.", "The remaining notes are on the crystal's structure and ground state.", "By the formula's charges, its Bi has a partly filled s shell, so in the real crystal those ions may split into two valences, and have no moments. In our tests the lowest forms of BaBiO₃, SrBiO₃ and BiO₂ had two Bi sites and no moments."]}, "run_times": {"this_property": ["r²SCAN relaxation in a fixed cell, 9 runs (20 atoms, 150 k-points, spin-polarised): from 38 s to 2.3 min (both of those: 5 steps) on 16 vCPUs, summing to 14 min.", "r²SCAN single point with band energies, 3 runs (20 atoms, 150 k-points, spin-polarised): from 53 s (bands at 261 k-points) to 2.3 min (bands at 273 k-points) on 16 vCPUs, summing to 5.3 min.", "Together these used 5.2 vCPU-hours."]}}